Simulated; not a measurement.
{"formula": "Rh4Zn5Ge", "space_group": "C2/m", "property": "relaxed structure and formation energy", "method": {"name": "r²SCAN", "program": "dft", "known_error": "On alloys and other crystals with few anions or none in our tests, it missed measured formation enthalpies by 0.05 eV per atom and volumes by 1.5% on average. Its competing phases and elements may have used any of our builds. Put on one zero, their energies agreed within 0.13 meV per atom in nine of ten, but about one magnetic run in fifty ended in another state."}, "notes": ["The hull is built from a list of measured and predicted phases of these elements, in the same method. Most of those were relaxed by a learned potential and then loosely by DFT, which in a few left the potential's cell as it was.", "In our tests the cohesive energies of 22 transition metals missed by 0.4 eV per atom on average, and a compound carries its elements' errors in proportion.", "The states at the Fermi level are averaged over about 0.1 eV.", "A label such as Rh1 counts that element's sites, in the structure's order.", "The formation energy is relative to fcc Rh, hcp Zn and diamond Ge.", "Our list of phases has no other structure of this formula, so none was compared."], "structure": {"cell": {"a": 13.804, "b": 4.036, "c": 5.249, "beta": 111.56}, "sites": [["Rh", "4i", 0.1923, 0, 0.6068], ["Rh", "4i", 0.4184, 0, 0.2051], ["Zn", "2a", 0, 0, 0], ["Zn", "4i", 0.2098, 0, 0.1134], ["Zn", "4i", 0.3851, 0, 0.6901], ["Ge", "2c", 0, 0, 0.5]], "relaxed_in": "r²SCAN", "before_relaxation": {"source": "a calculated one from the Alexandria database", "space_group": "C2/m", "cell": {"a": 13.963, "b": 4.073, "c": 5.318, "beta": 111.12}, "sites": [["Rh", "4i", 0.192, 0, 0.6062], ["Rh", "4i", 0.419, 0, 0.2066], ["Zn", "2a", 0, 0, 0], ["Zn", "4i", 0.2099, 0, 0.1125], ["Zn", "4i", 0.3848, 0, 0.6914], ["Ge", "2c", 0, 0, 0.5]]}}, "values": {"formation_energy_eV_per_atom": -0.435, "energy_above_hull_meV_per_atom": 64, "cohesive_energy_eV_per_atom": 3.73, "band_gap_eV": 0.0, "states_at_fermi_level_per_eV_per_atom": 0.27, "unenhanced_sommerfeld_coefficient_mJ_per_K2_per_mol_of_atoms": 0.64, "density_g_per_cm3": 9.9, "volume_Å3_per_atom": 13.6, "magnetic_order": "none", "dimensions_of_bonding": 3, "is_polar": false, "nearest_neighbours_Å": {"Rh–Ge": 2.5, "Rh–Zn": 2.53, "Zn–Ge": 2.62}, "neighbours": {"Rh1": "1 Ge at 2.50 Å, 7 Zn at 2.53 to 2.69 Å and 4 Rh (2 at 2.91 and 2 at 3.03 Å)", "Rh2": "2 Ge at 2.54 Å, 8 Zn at 2.56 to 2.80 Å and 3 Rh (2 at 2.91 and 1 at 3.09 Å)", "Zn1": "2 Ge at 2.62 Å, 6 Zn (4 at 2.71 and 2 at 2.73 Å) and 4 Rh at 2.72 Å [cuboctahedron]", "Zn2": "7 Rh at 2.57 to 2.80 Å and 5 Zn (1 at 2.73, 2 at 2.77 and 2 at 2.80 Å)", "Zn3": "6 Rh at 2.53 to 2.75 Å, 4 Zn (2 at 2.71 and 2 at 2.80 Å) and 2 Ge at 2.96 Å", "Ge": "6 Rh (2 at 2.50 and 4 at 2.54 Å) and 6 Zn (2 at 2.62 and 4 at 2.96 Å) [distorted cuboctahedron]"}, "lowest_mixture_of_other_formulas": [{"formula": "Rh3Zn2Ge", "space_group": "P-3m1", "share_of_atoms": 0.6, "formation_energy_eV_per_atom": -0.575, "structure_is_by_analogy": true}, {"formula": "RhZn3", "space_group": "I4/mmm", "share_of_atoms": 0.4, "formation_energy_eV_per_atom": -0.386, "structure_is_from": "Alexandria"}], "energy_above_that_mixture_meV_per_atom": 64}, "notes_on_the_results": {"notes": ["DFT reaches this structure both by itself and after a learned potential has taken the relaxation's first steps. No distortion of lower symmetry was looked for, except any that an order of spins or orbitals brings, so the crystal may be unstable against one.", "No lower state came from starting with parallel spins.", "Its electrons could fill whole bands, but these overlap the next by at least 1.58 eV."]}, "run_times": {"relaxation_and_ground_state": ["The learned potential PET-MAD, first guess at the structure, which DFT may not use (10 atoms): 13 s on 4 vCPUs (AMD EPYC).", "r²SCAN single point, 3 runs (10 atoms): from 10 s (243 k-points, light settings) to 12 s (72 k-points, spin-polarised) on 4 vCPUs (AMD EPYC), summing to 34 s.", "r²SCAN single point, 3 runs (10 atoms): from 9 s (243 k-points, spin-polarised, light settings) to 10 s (648 k-points) on 16 vCPUs (AMD EPYC), summing to 29 s.", "r²SCAN relaxation, 3 runs (10 atoms): from 7 s (135 k-points, 5 steps) to 15 s (315 k-points, 8 steps) on 16 vCPUs (AMD EPYC), summing to 35 s.", "r²SCAN single point with band energies (10 atoms, 320 k-points, bands at 414 k-points): 18 s on 16 vCPUs (AMD EPYC).", "Together these used 25 vCPU-minutes."]}}